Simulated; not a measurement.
{"material": "amorphous Si₈₇B₁₃ oxide", "nominal_atomic_percent": {"B": 4.43, "O": 65.93, "Si": 29.64}, "how_its_cells_were_made": "The learned potential PET-MAD-S 1.6 cooled 6 melts of about 99 atoms (starting temperature 4400 to 4500 K) at 120 K/ps, with its pressure corrected to DFT's, to 45% of their starting temperature, and then to 300 K in a few ps. VASP, in r²SCAN+rVV10 without spin, then relaxed each glass's atoms and volume at 0 K. Springs kept the hot anions from pairing. So fast a quench leaves more disorder than a real glass has, and the composition may really crystallise or unmix.", "caution": "Some of these results are doubtful; see the notes after them.", "cell": "Number 6 of 6. One cell's values scatter about the glass's.", "atoms_in_the_cell": {"B": 4, "O": 66, "Si": 30}, "structure": {"method": "A learned potential's quench, last relaxed in r²SCAN+rVV10 by our DFT code.", "cubic_cell_side_angstrom": 11.48, "positions_angstrom": {"B": [[7.95, 1.02, 6.7], [8.02, 8.81, 8.27], [4.75, 2.08, 7.92], [2.15, 6.63, 0.65]], "O": [[6.89, 6.56, 3.84], [7.47, 7.7, 8.77], [2.84, 3.41, 0.92], [2.34, 11.08, 1.34], [7.8, 11.43, 5.84], [1.89, 2.51, 5.73], [4.05, 2.8, 4.37], [11.39, 8.05, 3.69], [8.03, 5.09, 7.91], [0.15, 3.32, 1.24], [11.46, 0.83, 1.96], [2.13, 1.3, 3.36], [8.7, 4.3, 4.86], [10.61, 9.9, 5.46], [5.02, 10.77, 1.22], [10.2, 10.74, 8.04], [7.72, 11.28, 1.2], [5.25, 3.44, 11.24], [7.9, 8.26, 11.34], [6.92, 1.42, 10.93], [8.81, 8.75, 7.15], [3.83, 1.2, 11.37], [7.83, 9.98, 8.94], [7.37, 9.05, 4.74], [2.71, 4.58, 7.22], [5.59, 2.59, 8.85], [5.42, 4.64, 2.82], [4.11, 10.85, 7.99], [3.3, 6.12, 9.37], [6.64, 2.71, 4.09], [9.13, 7.73, 2.21], [1.1, 3.63, 10.4], [4.52, 8.39, 8.89], [7.01, 6.95, 6.32], [0.79, 5.56, 8.72], [4.95, 2.2, 2.04], [0.75, 3.0, 7.98], [8.06, 2.29, 6.25], [5.44, 10.37, 5.81], [6.37, 4.37, 6.1], [6.83, 6.53, 1.34], [9.33, 1.88, 0.8], [8.54, 5.98, 10.34], [6.79, 9.04, 2.08], [10.37, 5.58, 3.2], [8.06, 4.57, 2.4], [10.02, 2.89, 3.1], [5.32, 1.33, 6.91], [3.38, 2.24, 7.96], [2.21, 7.09, 7.14], [11.37, 8.42, 7.48], [2.11, 9.37, 8.38], [3.35, 0.38, 5.49], [1.58, 9.08, 5.63], [8.16, 0.91, 8.04], [5.84, 6.66, 10.4], [7.66, 3.63, 10.04], [9.18, 0.18, 10.39], [10.13, 4.11, 9.28], [3.51, 10.25, 10.52], [0.91, 10.44, 3.49], [5.4, 5.91, 7.98], [6.44, 11.17, 3.5], [1.38, 5.57, 0.71], [9.21, 7.25, 4.82], [2.82, 7.64, 0.61]], "Si": [[4.77, 6.81, 9.19], [8.63, 4.7, 9.36], [1.39, 3.95, 0.45], [2.88, 1.73, 4.72], [6.8, 10.53, 4.95], [4.2, 2.58, 0.65], [8.88, 11.21, 8.87], [2.27, 5.84, 8.13], [10.05, 7.17, 3.45], [1.47, 8.52, 7.16], [6.71, 5.59, 7.11], [0.25, 4.07, 9.09], [9.34, 4.33, 3.37], [6.46, 10.61, 1.97], [7.4, 7.14, 10.29], [3.67, 11.14, 0.39], [2.19, 3.05, 7.22], [7.43, 3.4, 5.33], [4.5, 11.44, 6.55], [0.39, 9.36, 4.55], [7.71, 7.91, 1.43], [3.57, 9.7, 9.0], [5.26, 3.1, 3.35], [8.3, 0.84, 0.1], [6.76, 5.54, 2.6], [1.36, 0.15, 2.51], [7.62, 7.48, 4.95], [10.25, 9.49, 7.0], [6.35, 2.77, 10.24], [10.61, 2.19, 1.76]]}}, "density": {"method": "The volume that VASP's r²SCAN+rVV10 gave after the learned potential's quench.", "known_error": "It was 4% from the measured density (root mean square) in 45 oxide glasses and dense films.", "g_per_cm3": 2.13}, "thermal_conductivity": {"method": "Calculated by the harmonic theory of Allen and Feldman, in r²SCAN+rVV10 without spin, by our plane-wave PAW DFT code. That relaxed the cell's atoms again at its volume, to 0.003 eV/Å, and found its force constants by perturbation theory, at 500 eV and Γ. They were interpolated to 4×4×4 wavevectors, with the long-ranged forces of the Born charges. A mode's diffusivity sums its couplings to the others by the heat flux, and we gave that sum's delta function a Gaussian's standard deviation of 1.5 meV, which is four spacings of the lower half of the modes. The modes have Bose–Einstein statistics, and the structure is frozen at every temperature. Anharmonicity, the long free paths of sound waves, any electrons' heat and a film's interfaces are left out.", "known_error": "It usually reads low, and it failed its check on films. For about 55 bulk oxide glasses at room temperature, it gave a median 0.8 of the measured value, and 0.65 to 1.1 for eight in ten. About a quarter of those were measured as diffusivities, which we multiplied by our own heat capacities. For 19 oxide and nitride films the median was 0.8 too, but that range was 0.5 to 1.6, and it predicted the changes between one laboratory's films no better than assuming none. In–Zn and In–Ga–Zn oxides read 0.45 to 0.75, and no oxide of Hf or Zr could be checked. Other temperatures are nearly unchecked, and the cold values can be much lower still, as Si₃N₄'s was at 100 K.", "at_300_k_w_per_m_k": 0.929, "along_x_y_and_z_at_300_k_w_per_m_k": [0.899, 0.898, 0.99], "by_temperature_w_per_m_k": {"100 K": 0.462, "150 K": 0.644, "200 K": 0.771, "250 K": 0.861, "300 K": 0.929, "400 K": 1.02, "500 K": 1.08, "600 K": 1.12}}, "dielectric_response": {"method": "Perturbation theory in r²SCAN+rVV10 by our DFT code, on a shifted 2×2×2 mesh, with the ions' part from the harmonic modes at Γ. One soft mode can dominate that part in a cell.", "known_error": "These weren't themselves checked against measurements. In 356 oxide cells both constants were a median 2% above those of a method in VASP, whose static constant erred by about 25% against measured oxides. That one was 1.6 to 1.8 times too high for five of nine films with much La or Zr, and only 0.4 to 0.6 of the four highest measured constants, those of Nb₂O₅, SrTa₂O₆, LaLuO₃ and a bismuth borate.", "electronic_dielectric_constant": 2.11, "static_dielectric_constant": 3.72, "mean_born_charges_e": {"B": 2.04, "O": -1.59, "Si": 3.23}}, "notes_on_the_results": {"caution": ["In this cell, as last relaxed in r²SCAN+rVV10 by our DFT code, boron has only two neighbours within 2 Å at 1 of 4 sites. The learned potential's fast quench often leaves such atoms, which a real glass needn't have. In r²SCAN+rVV10, cells with them typically have a harmonic mode at 1,800 to 2,100 cm⁻¹, which cells without them lack."]}, "run_times": ["r²SCAN+rVV10 relaxation, perturbation theory with a field and Allen–Feldman sums in our DFT code (100 atoms): 444 s on 16 vCPUs (AMD EPYC)."]}